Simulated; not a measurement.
{"film": "amorphous Ga–Zn oxide (Ga:Zn = 1:1)", "defect": "one H in an oxygen vacancy", "method": "Plane-wave PAW DFT in VASP 6.6.1, with the potentials In_d, Ga_d_GW, Zn, O and H, at 450 eV, in a periodic amorphous cell of about 72 metal atoms, made self-consistent at the one k-point (¼, ¼, ¼). Each run begins with a rough one in PBEsol, which in a charged cell gives a BRMIX warning, as it starts from neutral atoms. Every run is a single point at a structure that r²SCAN relaxed in our DFT code, in a cell that a learned potential had quenched. A defect's structure is a minimum from a search about one site. It needn't be the lowest there, nor its charge the stable one. The cell has one defect for about 100 O, and a uniform background cancels any charge. Its O are matched to the perfect film's by the least movement, which also names any vacant site, and a distance from the defect is from the nearest of that site and its H. r²SCAN and LAK are meta-GGAs, and HSE06 is a screened hybrid. A quadrupole coupling, as NMR sees it, is C_Q = eQV_zz/h, where V_zz is the largest principal value in size of the electric field gradient at the nucleus, with the atoms at rest and no spin. η is that tensor's asymmetry, from 0 to 1, and near 1 the sign of C_Q means little. Q is 2.85783 for ²H, −25.58 for ¹⁷O, 772 for ¹¹⁵In, 107 for ⁷¹Ga and 122 for ⁶⁷Zn, in mb (Pyykkö, Mol. Phys. 116, 1328, 2018), the last good to 8%. The cores are frozen, so their polarisation is left out. The atoms described are any H, any hydroxyl's O, the nearest metal to any H on metal and, where electrons are trapped, the nearby metal or pair of metals whose spheres gain most s electrons in r²SCAN. Beside an H, those must also match the metals that hold the electrons in our DFT code. If that leaves no O or no metal, the most changed one is added, which is that within 4 Å whose 1s level the defect moves most, up or down. In, Ga and Zn count as bonded to O within 2.65, 2.35 and 2.5 Å, and to H within 2.45, 2.2 and 2.25, and H to O within 1.3.", "film's_making": "The film is modelled by 8 cubic, periodic and stoichiometric cells of 162 atoms, with no surface and no hydrogen of their own. A learned potential cooled each from a melt, at 10 K/ps from 1,900 to 700 K, at no pressure. r²SCAN relaxed the cells to zero pressure, though a cube keeps a shear stress of about 1 GPa, and aged them: it put a vacancy (neutral, and +2) or a proton at each O, or a hydride beside each metal atom, relaxed, undid that and relaxed again, and kept any form that was over 0.04 eV lower with no O–O or metal–metal bond. A wider search can still find lower ones. A sputtered or ALD film isn't made so, and its structure may differ.", "known_errors": "Against PySCF's r²SCAN with all electrons in 11 small molecules, the gradients at In, Ga and Zn were on average 10 to 12% too small with the usual potentials, and 2 to 4% with semicore ones, which free the next s and p shells. With either they were about 4% too small at O, and 3% too large at H. In four cells of amorphous InGaZnO₄, semicore potentials raised In's by 10%, Ga's by 9% and Zn's by 4%. No value here is corrected for that. In five defects' cells with the usual potentials, a cutoff of 600 eV or four k-points moved an element's in r²SCAN by under 1% on average. No larger cell was tried, and no second code has repeated a film.", "lab_check": "Against seven measured couplings of Zn, Ga and O in crystalline oxides and hydroxides, r²SCAN's median miss was 20%, which misses our bar of 15%, LAK's 20% and HSE06's 18%. r²SCAN's were 20 to 26% too small at three Ga, 43% at the one Zn, and up to 17% too large at three O. With semicore potentials, which we tried afterwards, its median miss was 18%. We found none at In or H, or in a film.", "series": "Quadrupole couplings: single H atoms in oxygen vacancies in amorphous Ga–Zn oxide (Ga:Zn = 1:1)", "cell": {"name": "cell 3, site 78", "atoms_with_no_defect": "Ga36 Zn36 O90", "side_Å": 12.71, "film's_density_g/cm³": 5.17}, "charge": "+1", "hydrogen_is": "H on metal", "metals_about_the_vacant_site_in_the_perfect_film": "GaZn2", "atoms_within_4_Å_of_the_defect_or_described_below,_by_their_numbers_in_this_cell,_xyz_in_Å": "the vacant site: 0.03 -0.09 0.25; H 161: 0.00 0.00 0.00; Ga 19: -0.70 1.47 0.00; Zn 46: 1.37 -0.78 -1.06; Zn 56: -1.52 -1.25 1.33; O 114: -0.60 -0.54 2.91; O 104: -2.28 1.43 -0.91; O 98: -0.98 2.06 1.82; Zn 69: 0.53 1.06 2.85; O 105: 1.92 1.68 1.65; O 121: 0.28 2.86 -0.64; O 128: 2.26 0.75 -1.98; O 90: 0.61 -1.03 -2.87; O 94: 2.32 -2.16 -0.25; O 155: -1.52 -2.88 0.46; O 86: -3.00 0.00 1.45; Zn 47: 1.89 3.20 0.45; Ga 2: -2.73 1.62 2.29; Ga 20: 3.56 0.91 1.73", "nuclei": [{"nucleus": "²H of atom 161", "is": "an H on metal", "neighbours_(and_how_many_O_each_metal_has)": "Ga at 1.63 Å (3 O), Zn at 1.90 Å (3 O); nearest O at 2.84 and 2.92 Å", "C_Q_MHz": {"r²SCAN": 0.066, "LAK": 0.068, "HSE06": 0.068}, "η": {"r²SCAN": 0.31, "LAK": 0.31, "HSE06": 0.33}}, {"nucleus": "¹⁷O of atom 94", "is": "the most changed O within 4 Å", "neighbours_(and_how_many_O_each_metal_has)": "Ga at 1.84 Å (4 O), Zn at 1.87 Å (3 O), Zn at 1.91 Å (4 O)", "from_the_defect_Å": 3.13, "in_the_perfect_film": "Ga at 1.81 Å (4 O), Zn at 1.89 Å (4 O), Zn at 1.90 Å (4 O)", "moved_from_there_Å": 0.11, "in_the_perfect_film_in_r²SCAN": {"C_Q_MHz": 5.25, "η": 0.55}, "C_Q_MHz": {"r²SCAN": 5.19, "LAK": 4.72, "HSE06": 5.38}, "η": {"r²SCAN": 0.79, "LAK": 0.86, "HSE06": 0.77}}, {"nucleus": "⁷¹Ga of atom 19", "is": "the nearest metal to an H on metal", "neighbours": "O at 1.82, 1.83 and 1.93 Å; H at 1.63 Å; nearest metal Ga at 3.05 Å", "from_the_defect_Å": 1.63, "in_the_perfect_film": "O at 1.79, 1.82, 1.83 and 1.96 Å; nearest metal Zn at 2.99 Å", "moved_from_there_Å": 0.06, "in_the_perfect_film_in_r²SCAN": {"C_Q_MHz": 22.9, "η": 0.82}, "C_Q_MHz": {"r²SCAN": 15.4, "LAK": 15.4, "HSE06": 15.9}, "η": {"r²SCAN": 0.59, "LAK": 0.57, "HSE06": 0.57}}], "other_atoms_within_4_Å": {"columns": "the atom (and its neighbours), its distance from the defect in Å, C_Q in MHz in the perfect film in r²SCAN, the same here in r²SCAN, LAK and HSE06, and η here in r²SCAN", "rows": ["Zn 46 (3 O and 1 H, was 4 O) 1.90 24.9 -27.2 -27.4 -28.6 0.53", "Zn 56 (3 O, was 4 O) 2.22 -21.0 46.3 46.9 47.1 0.63", "O 114 (GaZn2) 2.77 4.45 5.33 4.95 5.50 0.43", "O 104 (Ga2Zn) 2.84 5.10 5.15 4.76 5.36 0.89", "O 98 (Ga2Zn2) 2.85 2.93 3.28 3.17 3.36 0.37", "Zn 69 (4 O) 2.88 28.4 28.0 28.6 28.4 0.50", "O 105 (GaZn2) 2.94 5.25 4.94 4.56 5.13 0.31", "O 121 (Ga2Zn) 2.95 4.53 4.69 4.40 4.82 0.59", "O 128 (Ga2Zn) 3.10 4.64 4.81 4.42 5.02 0.35", "O 90 (GaZn2) 3.11 3.36 3.61 3.35 3.74 0.50", "O 155 (Zn3) 3.20 5.20 5.32 4.91 5.50 0.51", "O 86 (GaZn2, was Ga2Zn2) 3.27 -2.46 3.00 2.82 3.10 0.89", "Zn 47 (4 O) 3.74 -12.4 -12.2 -12.4 -12.6 0.19", "Ga 2 (4 O) 3.84 17.2 -14.0 -14.0 -14.6 0.79", "Ga 20 (4 O) 3.95 13.9 13.8 13.9 14.6 0.77"]}, "run_times": ["r²SCAN ground state, with core levels and field gradients, in VASP, 2 runs (162 atoms): 385 to 547 s each on 16 vCPUs (AMD EPYC, Intel Xeon).", "LAK ground state, with core levels and field gradients, in VASP (162 atoms): 606 s on 16 vCPUs (Intel Xeon).", "HSE06 ground state, with core levels and field gradients, in VASP (162 atoms): 3,163 s on 16 vCPUs (Intel Xeon)."]}